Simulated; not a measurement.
{"formula": "Mg3ZrTi2N6", "space_group": "C2/m", "property": "infrared spectrum", "method": {"name": "r²SCAN, from the harmonic vibrations at Γ and the Born charges", "program": "dft", "known_error": "In our tests of r²SCAN on 200 measured infrared and Raman lines of 41 crystals, half of the frequencies were within 1.6% and nine in ten within 7%, soft ones worst, but no intensity was compared with a measurement."}, "notes": ["By symmetry, the optical modes are 7Ag + 8Bg, seen in Raman spectra alone; and 7Au + 11Bu, seen in infrared spectra alone.", "The lines are at their harmonic, transverse frequencies, and a negative one is imaginary. Stability away from Γ wasn't calculated. Only some are described one by one, mostly the strongest. Intensities are areas, averaged over directions and for a mole of the formula as it's written. A relative one has the largest as 100, and is null where symmetry forbids the line. Brackets give the direction of the field that is absorbed. Only the main shares of the kinetic energy are given. A line with no motion named may still stretch bonds."], "caution": "Some of these results are doubtful; see the notes after them.", "values": {"infrared_active_lines": 18, "strongest_line_cm-1": null, "as_calculated_for_the_unstable_structure": {"strongest_line_cm-1": null, "its_intensity_km_per_mol": null, "total_intensity_km_per_mol": 27147, "highest_polar_longitudinal_frequency_cm-1": 698, "lines": [{"frequency_cm-1": -46, "symmetry": "Bu (⊥ b)", "relative_intensity": 100, "raman_active": false, "kinetic_energy": "N 40%, Ti 34%", "motion": "stretches Ti–N"}, {"frequency_cm-1": -34, "symmetry": "Au (∥ b)", "relative_intensity": 99, "raman_active": false, "kinetic_energy": "N 40%, Ti 34%, Mg 15%", "motion": "stretches Ti–N"}, {"frequency_cm-1": 260, "symmetry": "Au (∥ b)", "relative_intensity": 25, "raman_active": false, "kinetic_energy": "Mg 65%, Zr 20%", "motion": "stretches Mg–N"}, {"frequency_cm-1": 267, "symmetry": "Bu (⊥ b)", "relative_intensity": 24, "raman_active": false, "kinetic_energy": "Mg 53%, Zr 28%", "motion": "stretches Mg–N"}, {"frequency_cm-1": 293, "symmetry": "Bu (⊥ b)", "relative_intensity": 24, "raman_active": false, "kinetic_energy": "Mg 67%, N 17%", "motion": "stretches Mg–N"}, {"frequency_cm-1": 317, "symmetry": "Au (∥ b)", "relative_intensity": 34, "raman_active": false, "kinetic_energy": "Mg 44%, N 27%, Zr 15%", "motion": "stretches Mg–N"}, {"frequency_cm-1": 324, "symmetry": "Bu (⊥ b)", "relative_intensity": 62, "raman_active": false, "kinetic_energy": "N 57%, Mg 42%", "motion": "stretches Mg–N"}, {"frequency_cm-1": 349, "symmetry": "Bu (⊥ b)", "relative_intensity": 11, "raman_active": false, "kinetic_energy": "Mg 53%, Zr 19%, N 15%", "motion": "stretches Mg–N"}, {"frequency_cm-1": 538, "symmetry": "Bu (⊥ b)", "relative_intensity": 11, "raman_active": false, "kinetic_energy": "N 90%"}, {"frequency_cm-1": 698, "symmetry": "Ag", "relative_intensity": null, "raman_active": true, "kinetic_energy": "N 100%", "motion": "stretches Mg–N"}], "all_absorbing_lines_cm-1": [-46, -34, 163, 260, 267, 293, 317, 324, 349, 349, 359, 449, 467, 480, 538, 568, 581, 630], "their_relative_intensities": [100, 99, 0, 25, 24, 24, 34, 62, 11, 2, 10, 2, 0, 2, 11, 6, 6, 0]}}, "structure": {"cell": {"a": 5.337, "b": 9.25, "c": 5.338, "beta": 109.42}, "sites": [["Mg", "2a", 0, 0, 0], ["Mg", "4g", 0, 0.3308, 0], ["Zr", "2d", 0, 0.5, 0.5], ["Ti", "4h", 0, 0.1667, 0.5], ["N", "4i", 0.2332, 0, 0.7341], ["N", "8j", 0.2505, 0.1723, 0.2684]], "relaxed_in": "r²SCAN", "starting_structure": "a calculated one from the Alexandria database"}, "ground_state": {"method": "r²SCAN", "program": "dft", "energy_above_hull_meV_per_atom": 27, "magnetic_order": "none"}, "notes_on_the_results": {"notes": ["The mode at 46i cm⁻¹ would give the strongest line if its frequency were real. The second strongest line, at 34i cm⁻¹, is 99% as strong as the strongest, so a small error could make them change places. No line or strength counts as a value, since the structure is unstable.", "The Born charges, as means over directions and each element's atoms, are 2.29 for Mg, 5.48 for Zr, 5.58 for Ti and −3.92 for N.", "An imaginary frequency means that in r²SCAN the crystal would distort along that vibration. Moving the atoms along the vibration at 46i cm⁻¹ would lower the space group to Cm.", "The remaining notes are on the crystal's structure and ground state.", "At its size, the gap in r²SCAN is typically 20 to 40% too narrow, by our tests, and can be under half the real one."]}, "run_times": {"this_property": ["r²SCAN DFPT Γ-point phonons, permittivity and Born charges with their ground state (12 atoms, 5×5×5 k-mesh, 6×6×6 k-mesh for the field's response in a reduced basis): 8.6 min on 16 vCPUs (AMD EPYC)."]}}